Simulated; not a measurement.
{"subject": "3C-SiC with B on 6.25% of the Si sites (3.0×10²¹ cm⁻³)", "series": ["Dopants on 6.25% of the Si sites of 3C-SiC (3.0×10²¹ cm⁻³)", "B on Si in 3C-SiC"], "host": {"name": "3C-SiC", "space_group": "F-43m", "conventional_vectors_ang": {"a": [4.357, 0.0, 0.0], "b": [0.0, 0.0, 4.357], "c": [0.0, -4.357, 0.0]}, "about": "Its lattice was relaxed beforehand in our DFT code, with r²SCAN.", "conduction_edge_at": "X", "valence_edge_at": "Γ"}, "cell": {"about": "One neutral dopant in a periodic cell with the undoped lattice, so the dopants form an ordered array, all of them substitutional, with no pairs, clusters or compensating defects. It doesn't show whether so much can be dissolved, or how much of it would be active in a real sample. In particular, one neutral dopant can't form a negative DX centre by taking another's electron.", "formula": "Si15C16B", "nearest_dopants_apart_ang": 7.5, "vectors_ang": [[-4.357, 4.357, 4.357], [4.357, -4.357, 4.357], [4.357, 4.357, -4.357]]}, "structure": {"method": "r²SCAN in VASP 6.6.1 (our patched build), on a k-mesh of 4×4×4, shifted off Γ, with our own optimiser. PBEsol first relaxed 6 starts with no symmetry in a cell of 64 atoms: the dopant on its site, with its neighbours moved out or in, with a bond broken in either of two ways, and shaken. r²SCAN then relaxed the lowest few there, each with the symmetry that it nearly had, and the best once more with no symmetry and a bond stretched. The lowest, and up to three others that might be lower at this concentration, were then relaxed in this cell. A form with less symmetry is taken only if it's lower by about 0.03 eV. In r²SCAN, a dopant whose valence differs from the replaced atom's began with a moment, and unless one is given lost it, or was lower without it. A hybrid's own relaxation, which wasn't run, might trap a carrier that this leaves free.", "site": "Si site, beside 4 C", "point_group": "-43m", "keeps_the_site's_symmetry": true, "dopant's_move_ang": 0.0, "bonds_ang": ["C 1.770", "C 1.770", "C 1.770", "C 1.770"], "the_replaced_atom's_bonds_ang": ["C 1.887", "C 1.887", "C 1.887", "C 1.887"], "atoms_near_the_dopant_ang": ["B 0.000 0.000 0.000", "C 1.022 -1.022 -1.022", "C -1.022 -1.022 1.022", "C -1.022 1.022 -1.022", "C 1.022 1.022 1.022", "Si 0.001 -2.152 2.152", "Si 0.001 2.152 -2.152", "Si -2.152 0.001 2.152", "Si 2.152 2.152 -0.001", "Si 2.152 -0.001 2.152", "Si -2.152 2.152 0.001", "Si -0.001 2.152 2.152", "Si -0.001 -2.152 -2.152", "Si 2.152 0.001 -2.152", "Si 2.152 -2.152 0.001", "Si -2.152 -0.001 -2.152", "Si -2.152 -2.152 -0.001", "C 1.097 -3.269 1.097", "C 1.097 1.097 -3.269", "C -1.097 -1.097 -3.269", "C -1.097 -3.269 -1.097", "C -3.269 -1.097 -1.097", "C 3.269 1.097 -1.097", "C 3.269 -1.097 1.097", "C 1.097 3.269 -1.097", "C 1.097 -1.097 3.269", "C -3.269 1.097 1.097", "C -1.097 3.269 1.097", "C -1.097 1.097 3.269"]}, "lattice_strain": {"method": "r²SCAN in VASP 6.6.1 (our patched build): the doped cell's stress, less the undoped cell's and corrected for the plane waves' cutoff and the forces left on its atoms, over the host's stiffness. This is the strain that would free the cell, to first order, averaged over the dopant's orientations. It includes the free carriers' own effect. The bands below are at the undoped lattice, and the gap's further change is the undoped host's under this strain, in r²SCAN.", "known_error": "Against measured lattices, for 17 dopants in Si, Ge, diamond, GaAs, GaSb and two oxides, the median error in the strain over the dopants' density was 0.25 Å³, or 9%, with every sign right, which passed our check. In those oxides, Nb's in SrTiO₃ was 1% too large, and Sn's in In₂O₃ 37% too small. It has no layered host.", "mean_linear_strain_percent": -0.634, "linear_strain_over_the_dopants'_density_ang3": -2.1, "gap's_further_change_eV": -0.012}, "bands": {"method": "Each method is a self-consistent run in VASP 6.6.1 (our patched build) on the structure above, with a Gaussian smearing of 0.08 eV and no spin–orbit coupling. Our own script unfolds its orbitals by projecting them on the host's Bloch states. A doped cell's band edge is where most of the weight of the host's edge state has gone, so the dopant's own states may lie in the gap beyond it. Where the dopant splits degenerate states, an edge or valley is the mean of those that fold onto one k-point of the cell. Changes are from the same cell with no dopant, and an edge's own shift is against the mean potential at the cores of the host's atoms beyond the dopant's neighbours. A share on an atom is that of the weight within all the atoms' spheres. Carriers count as free where over half of their orbital (or 35%, if that gives a whole number of them) lies on the host's few states nearest the edge, or nearly all on its nearest dozen, and the edge itself holds some. Two filled orbitals that share one such state evenly count as one. The plane waves reach 430 eV, with the PAW files B_GW, C_GW and Si_GW. The undoped host's Fermi surface for that many carriers comes from fine k-meshes of its primitive cell, in the same method, at 0 K, and gives the rigid bands' values. The unfolded band's shift and slope at 4 pairs of k-points then give the values with the dopant, and those with the same carriers in a uniform background in its place. Those points lie away from the array's Bragg planes, on HSE06's surface for the nearest of 0.5, 1, 2 or 3 carriers in the cell. An ordered array also slows an orbital just by mixing in the host's states that it folds nearby, as a random alloy wouldn't. So the slope is divided by that which the same mixture of up to 14 of the nearest would have in the rigid bands. The Fermi level and the edges keep the array's repulsion between those states, except among nearly level ones, whose mean is taken. The optical mass is ne²/ε₀ωp², with ωp unscreened, so a measured plasma edge lies lower by about √ε∞. It has no enhancement by phonons. None of these functionals has the carriers' dynamical screening, which narrows a real doped crystal's gap, and only the hybrid has part of their exchange. The array folds host states near the valence edge onto each other, and the dopant's self-consistent potential mixes them. The scattering potential is the root-mean-square matrix element between those that first become nearly level, about 0.17 eV from the edge and 1.02 Å⁻¹ apart, times the cell's volume. Where a second band is nearly level at the same wavevector, the mean includes the element with it too, which may be zero by symmetry. In the Born approximation the rate of scattering between them goes as its square. It isn't a mobility, and says nothing of scattering between other states. It's left out where the dopant mixes them strongly with further levels.", "known_error": "The masses missed our check against measured plasma energies: for 10 pairs of host and dopant, HSE06's median error was 32%, and the meta-GGAs' 19 to 34%. In HSE06, Mo in In₂O₃ got no mass, and counts as a miss. P in Ge was within 1%, Sn in In₂O₃ about 10% too light, C in GaAs 45% too heavy, and Nb in SrTiO₃ 65% too light. Two labs' masses for Al in ZnO themselves differ by a factor of 1.8. The rise of the absorption edge, or of the Fermi level over the valence edge, missed our check: for 10 donors in oxides and GaN, HSE06's was always above the measured one, by a median of 0.24 eV, or 82%, and the meta-GGAs' by 0.23 to 0.29 eV. It had the right order in 39 of the 41 pairs of one lab's samples that differ by over 0.05 eV. The gap's narrowing by carriers missed our check: for Si in β-Ga₂O₃ and Zn in GaAs, HSE06 gave only about 12% of that inferred from measurements, and the meta-GGAs about 5%. In our tests on F in ZnO and Al in Si, a cutoff of 620 eV with finer grids moved the meta-GGAs' change of gap, Fermi level and mass by at most 1%. For Al in 54 atoms of Si, a finer k-mesh moved HSE06's by 3%, 1% and under 1%. The array's shape matters. For 147 dopants in two shapes of cell, scaled to one concentration, r²SCAN's change of gap differed by a median of 0.012 eV (28% of it), and for one in ten by over 0.04 eV, or more than its own size. Between two shapes of cell, for 120 donors and acceptors in r²SCAN, the dopant's effect on the Fermi level differed by a median of 0.006 eV (2% of its depth), and for one in ten by over 0.04 eV (9%). Its effect on the mass differed by under 4% of the mass for nine in ten.", "HSE06, a screened hybrid": {"k_mesh": "3×3×3, through Γ", "spin": "It was run without spin.", "outcome": "Each dopant gives 1 free hole to the host's valence band, or 3.0×10²¹ cm⁻³.", "undoped_gap_eV": 2.223, "gap_change_eV": -0.09, "conduction_edge": {"shift_eV": 0.264, "weight_kept_percent": 99, "on_the_dopant_percent": 0.9}, "valence_edge": {"shift_eV": 0.354, "weight_kept_percent": 97, "on_the_dopant_percent": 2.5}, "free_holes": {"with_the_dopant": {"fermi_level_below_the_valence_edge_eV": 0.287, "fermi_level_below_the_conduction_edge_eV": 2.421, "optical_mass_in_electron_masses": 0.671, "unscreened_plasma_energy_eV": 2.49}, "undoped_in_a_uniform_background": {"gap_change_eV": -0.011, "fermi_level_below_the_valence_edge_eV": 0.294, "optical_mass_in_electron_masses": 0.686, "unscreened_plasma_energy_eV": 2.46}, "undoped_with_rigid_bands": {"fermi_level_below_the_valence_edge_eV": 0.271, "optical_mass_in_electron_masses": 0.701, "unscreened_plasma_energy_eV": 2.44, "states_at_the_fermi_level_per_eV_cm3": 1.5e+22}}, "band_at_the_fermi_surface": {"slope_over_the_undoped_band's": 1.04, "at_each_pair_of_k_points": [1.06, 1.05, 1.04, 1.04], "with_only_the_seven_nearest_put_down_to_the_array": 1.04, "with_the_array's_own_slowing": 1.02, "weight_kept_percent": 90, "on_the_dopant_percent": 3.4, "mostly_in_its_shell": "p", "on_the_replaced_atom_when_undoped_percent": 1.8}, "scattering_potential_for_holes_eV_ang3": 37.0}, "r²SCAN, a meta-GGA": {"k_mesh": "6×6×6, shifted off Γ", "spin": "It was run without spin.", "outcome": "Each dopant gives 1 free hole to the host's valence band, or 3.0×10²¹ cm⁻³.", "undoped_gap_eV": 1.72, "gap_change_eV": -0.002, "conduction_edge": {"shift_eV": 0.248, "weight_kept_percent": 99, "on_the_dopant_percent": 0.9}, "valence_edge": {"shift_eV": 0.25, "weight_kept_percent": 97, "on_the_dopant_percent": 2.3}, "free_holes": {"with_the_dopant": {"fermi_level_below_the_valence_edge_eV": 0.258, "fermi_level_below_the_conduction_edge_eV": 1.977, "optical_mass_in_electron_masses": 0.717, "unscreened_plasma_energy_eV": 2.41}, "undoped_in_a_uniform_background": {"gap_change_eV": 0.077, "fermi_level_below_the_valence_edge_eV": 0.261, "optical_mass_in_electron_masses": 0.735, "unscreened_plasma_energy_eV": 2.38}, "undoped_with_rigid_bands": {"fermi_level_below_the_valence_edge_eV": 0.263, "optical_mass_in_electron_masses": 0.728, "unscreened_plasma_energy_eV": 2.39, "states_at_the_fermi_level_per_eV_cm3": 1.6e+22}, "rigid_bands'_change_with_spin_orbit_coupling": {"fermi_level's_depth_eV": 0.005, "optical_mass_percent": 0}}, "band_at_the_fermi_surface": {"slope_over_the_undoped_band's": 1.02, "at_each_pair_of_k_points": [1.02, 1.02, 1.01, 1.01], "with_only_the_seven_nearest_put_down_to_the_array": 1.01, "with_the_array's_own_slowing": 0.99, "weight_kept_percent": 91, "on_the_dopant_percent": 3.2, "mostly_in_its_shell": "p", "on_the_replaced_atom_when_undoped_percent": 1.7}, "scattering_potential_for_holes_eV_ang3": 31.0}, "TASK, a meta-GGA made for band gaps": {"k_mesh": "6×6×6, shifted off Γ", "spin": "It was run without spin.", "outcome": "Each dopant gives 1 free hole to the host's valence band, or 3.0×10²¹ cm⁻³.", "undoped_gap_eV": 1.99, "gap_change_eV": -0.009, "conduction_edge": {"shift_eV": 0.257, "weight_kept_percent": 99, "on_the_dopant_percent": 1.0}, "valence_edge": {"shift_eV": 0.266, "weight_kept_percent": 97, "on_the_dopant_percent": 2.1}, "free_holes": {"with_the_dopant": {"fermi_level_below_the_valence_edge_eV": 0.269, "fermi_level_below_the_conduction_edge_eV": 2.25, "optical_mass_in_electron_masses": 0.678, "unscreened_plasma_energy_eV": 2.48}, "undoped_in_a_uniform_background": {"gap_change_eV": 0.082, "fermi_level_below_the_valence_edge_eV": 0.273, "optical_mass_in_electron_masses": 0.698, "unscreened_plasma_energy_eV": 2.44}, "undoped_with_rigid_bands": {"fermi_level_below_the_valence_edge_eV": 0.274, "optical_mass_in_electron_masses": 0.692, "unscreened_plasma_energy_eV": 2.45, "states_at_the_fermi_level_per_eV_cm3": 1.5e+22}}, "band_at_the_fermi_surface": {"slope_over_the_undoped_band's": 1.02, "at_each_pair_of_k_points": [1.03, 1.02, 1.02, 1.02], "with_only_the_seven_nearest_put_down_to_the_array": 1.02, "with_the_array's_own_slowing": 0.99, "weight_kept_percent": 90, "on_the_dopant_percent": 3.0, "mostly_in_its_shell": "p", "on_the_replaced_atom_when_undoped_percent": 1.7}, "scattering_potential_for_holes_eV_ang3": 34.0}, "LAK, a meta-GGA made for gaps and bonding": {"k_mesh": "6×6×6, shifted off Γ", "spin": "It was run without spin.", "outcome": "Each dopant gives 1 free hole to the host's valence band, or 3.0×10²¹ cm⁻³.", "undoped_gap_eV": 2.134, "gap_change_eV": -0.004, "conduction_edge": {"shift_eV": 0.253, "weight_kept_percent": 99, "on_the_dopant_percent": 1.0}, "valence_edge": {"shift_eV": 0.258, "weight_kept_percent": 97, "on_the_dopant_percent": 2.4}, "free_holes": {"with_the_dopant": {"fermi_level_below_the_valence_edge_eV": 0.262, "fermi_level_below_the_conduction_edge_eV": 2.391, "optical_mass_in_electron_masses": 0.718, "unscreened_plasma_energy_eV": 2.41}, "undoped_in_a_uniform_background": {"gap_change_eV": 0.082, "fermi_level_below_the_valence_edge_eV": 0.265, "optical_mass_in_electron_masses": 0.737, "unscreened_plasma_energy_eV": 2.38}, "undoped_with_rigid_bands": {"fermi_level_below_the_valence_edge_eV": 0.267, "optical_mass_in_electron_masses": 0.73, "unscreened_plasma_energy_eV": 2.39, "states_at_the_fermi_level_per_eV_cm3": 1.6e+22}}, "band_at_the_fermi_surface": {"slope_over_the_undoped_band's": 1.02, "at_each_pair_of_k_points": [1.02, 1.02, 1.02, 1.01], "with_only_the_seven_nearest_put_down_to_the_array": 1.01, "with_the_array's_own_slowing": 0.99, "weight_kept_percent": 90, "on_the_dopant_percent": 3.3, "mostly_in_its_shell": "p", "on_the_replaced_atom_when_undoped_percent": 1.8}, "scattering_potential_for_holes_eV_ang3": 32.0}, "agreement": "The methods agree on the number of free carriers. At the undoped lattice the gap narrows in HSE06, and changes by no more than 0.01 eV in r²SCAN, TASK and LAK. Against the rigid bands', the optical mass changes by no more than 8% in HSE06, r²SCAN, TASK and LAK."}, "run_times": ["PBEsol relaxation of a doped cell in VASP, 6 runs (64 atoms): 213 to 347 s each on 8 vCPUs (AMD EPYC).", "r²SCAN relaxation of a doped cell in VASP (64 atoms): 471 s on 16 vCPUs (AMD EPYC).", "r²SCAN relaxation of a doped cell in VASP (64 atoms): 1,118 s on 32 vCPUs (AMD EPYC).", "r²SCAN relaxation of a doped cell in VASP (32 atoms): 360 s on 8 vCPUs (AMD EPYC).", "r²SCAN bands of the doped cell in VASP (32 atoms): 220 s on 8 vCPUs (AMD EPYC).", "r²SCAN stress of the doped cell in VASP (32 atoms): 242 s on 8 vCPUs (AMD EPYC).", "r²SCAN stress of the undoped cell in VASP (32 atoms): 257 s on 8 vCPUs (AMD EPYC).", "r²SCAN bands of the undoped cell in VASP (32 atoms): 276 s on 8 vCPUs (AMD EPYC).", "r²SCAN bands of the undoped cell with carriers in a uniform background in VASP (32 atoms): 284 s on 8 vCPUs (AMD EPYC).", "TASK bands of the doped cell in VASP (32 atoms): 193 s on 8 vCPUs (AMD EPYC).", "TASK bands of the undoped cell in VASP (32 atoms): 304 s on 8 vCPUs (AMD EPYC).", "TASK bands of the undoped cell with carriers in a uniform background in VASP (32 atoms): 198 s on 8 vCPUs (AMD EPYC).", "LAK bands of the doped cell in VASP (32 atoms): 202 s on 8 vCPUs (AMD EPYC).", "LAK bands of the undoped cell in VASP (32 atoms): 337 s on 8 vCPUs (AMD EPYC).", "LAK bands of the undoped cell with carriers in a uniform background in VASP (32 atoms): 338 s on 8 vCPUs (AMD EPYC).", "HSE06 bands of the doped cell in VASP (32 atoms): 572 s on 32 vCPUs (AMD EPYC).", "HSE06 bands of the undoped cell in VASP (32 atoms): 703 s on 32 vCPUs (AMD EPYC).", "HSE06 bands of the undoped cell with carriers in a uniform background in VASP (32 atoms): 733 s on 32 vCPUs (AMD EPYC)."]}